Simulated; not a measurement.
{"formula": "Pt2Ge3", "space_group": "P2_1/m", "property": "plasma frequency and Fermi velocity", "method": {"name": "r²SCAN", "program": "The DFT code and BoltzTraP2 26.3.1", "known_error": "In our tests on 28 metals, its plasma frequencies missed the measured ones by 13% in the median and were mostly too high, most of all in the magnets Fe and FeSn, at 1.7 and 2.6 times the measured."}, "notes": ["BoltzTraP2 interpolated the bands from 826 irreducible k-points. The sums over the Fermi surface are at 300 K, without spin–orbit coupling. The plasma frequency is Drude's, unscreened. All electrons are taken to have one mean free path λ, which isn't calculated. Correlations that make electrons heavier are left out."], "caution": "The crystal's structure or ground state is in some doubt; see the notes after the results.", "values": {"plasma_frequency_eV": 4.59, "rms_fermi_velocity_1e5_m_per_s": 6.6, "resistivity_times_mean_free_path_1e-16_ohm_m2": 16.6, "lowest_plasma_frequency_eV": 3.21, "highest_plasma_frequency_eV": 5.16, "resistivity_times_mean_free_path_along_best_axis_1e-16_ohm_m2": 13.6, "resistivity_times_mean_free_path_along_worst_axis_1e-16_ohm_m2": 29.4}, "structure": {"cell": {"a": 6.16, "b": 3.631, "c": 8.149, "beta": 92.22}, "sites": [["Pt", "2e", 0.1903, 0.25, 0.1696], ["Pt", "2e", 0.3034, 0.25, 0.5206], ["Ge", "2e", 0.5775, 0.25, 0.2811], ["Ge", "2e", 0.8092, 0.25, 0.0361], ["Ge", "2e", 0.9343, 0.25, 0.6356]], "relaxed_in": "r²SCAN", "starting_structure": "a calculated one from the Alexandria database"}, "ground_state": {"method": "r²SCAN", "program": "dft", "energy_above_hull_meV_per_atom": 50, "magnetic_order": "none"}, "notes_on_the_results": {"notes": ["The plasma frequency is 5.16 eV along b, 5.11 at 5° from a and 3.21 at 5° from the normal to the ab plane, with a root mean square of 4.59. On their own k-mesh, these sums have 0.34 states per eV and atom at the Fermi level.", "The resistivity times λ is 13.6 × 10⁻¹⁶ Ω m² at 6° from a, 13.7 along b and 29.4 at 6° from the normal to the ab plane, with a harmonic mean of 16.6.", "The remaining notes are on the crystal's structure and ground state.", "The crystal lies 50 meV per atom above another structure of this formula, one from the Materials Project in space group Pnma."]}, "run_times": {"this_property": ["r²SCAN single point with band energies, 5 runs (10 atoms, 240 k-points): from 11 s (bands at 126 k-points) to 25 s (bands at 826 k-points) on 16 vCPUs (AMD EPYC), summing to 93 s.", "BoltzTraP2, band interpolation and Boltzmann transport, 3 runs (10 atoms, 7 bands): from 5 s (126 irreducible k-points) to 10 s (826 irreducible k-points) on 4 vCPUs (AMD EPYC), summing to 21 s.", "Together these used 26 vCPU-minutes."]}}